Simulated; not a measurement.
{"material": "IrSn₂ on c-BN(110)", "family": "contacts to nitride semiconductors", "design": {"semiconductor": "c-BN", "face": "(110)", "contact": "IrSn2"}, "name": "IrSn₂ on c-BN(110)", "semiconductor": "c-BN", "semiconductor_face": "(110)", "contact": "IrSn2", "contact_structure": "relaxed from COD 9009019", "contact_space_group": "Fm-3m", "spin": "none, so any magnetic order is left out", "terminating_element": null, "segregated_element": null, "method": "Periodic cells of alternating semiconductor and contact, each with two interfaces and its own orientation of the contact, which takes the strain. The learned potential PET-MAD chose each cell's endings and arrangement. Our DFT code then relaxed all but the semiconductor's middle in r²SCAN (PAW, 480 eV). A barrier joins r²SCAN's Fermi level to the bulk's HSE06 band edges through the electrostatic potential in that middle, with spin–orbit coupling in the valence edge. It and the interface energy are means of the cell's two interfaces. The interface energy is against the bulk semiconductor and the strained contact, whose strain energy is the learned potential's, at the chemical potentials given, which are in the middle of any range that is left free, and against the pure element for any added atoms. That with no reservoir has each cell at the potentials that favour it least, of those that the two crystals allow. A relaxation has settled once its forces are under 0.12 eV/Å and the next step promises under 0.03 eV, or once they are under 0.35 eV/Å and two steps have gained under 0.03 eV.", "check_against_measurements": {"summary": "This method failed its comparison with measurements on such contacts. Against published electron barriers of 13 contacts on GaN and AlN, it was 1.16 eV off (root mean square), though studies of n-type and p-type layers differ by more than that among themselves. Within one study, the difference between two contacts was 1.00 eV off, which is worse than the 0.42 eV of predicting none. AlGaN₂, BN, most compounds and interface energies are unchecked. That comparison came before the search was made to favour stoichiometric faces, and a rerun of most of its cases was still worse than predicting none. The calculated gaps of GaN and AlN are 3.15 and 5.61 eV, against a measured 3.43 (Liu et al., MRS Proceedings) and 6.02 (Physical Review B 82, 075208, 2010). So these values are this method's, and aren't known to be a real contact's.", "properties": {}}, "notes": ["with one cell, the barrier is that of the arrangement found, and another search could give a different one", "every interface is clean and at 0 K; the search lets the outer 3 to 4 Å of each crystal mix, which for a reactive metal can take up most or all of the contact, as that may be only 11 Å thick", "the search is short and can miss the lowest arrangement, and the barriers have no image lowering or band bending", "the k-mesh is shifted to leave out the zone's centre, so states at a band's very edge aren't sampled; a negative barrier means that the Fermi level lies in the band, and its size is rough", "VASP supplied the band edges' small steps from the k-mesh to the true extrema, and the spin–orbit shift", "in choosing the cells, any more or less N than a stoichiometric face has was priced at whichever end of the semiconductor's range of chemical potentials favours it least"], "electron_barrier_eV": 2.44, "hole_barrier_eV": 3.34, "hse06_band_gap_eV": 5.78, "interface_energy_J_per_m2": 3.7, "interface_energy_with_no_reservoir_J_per_m2": 3.79, "values_are": "means over the cells", "cells_without_a_result": 0, "barrier_standard_error_eV": 0.29, "barrier_standard_error_is": "from the difference between a cell's two interfaces", "chemical_potentials_against_the_elements_eV": {"B": -1.32, "N": -1.32, "Ir": -0.57, "Sn": -0.29}, "cells": [{"contact_face": "(110)", "contact_strains_percent": [-1.7, -1.7], "area_angstrom2": 27.7, "formula": "B45Ir5N45Sn11", "electron_barrier_eV": 2.44, "hole_barrier_eV": 3.34, "interface_energy_J_per_m2": 3.7, "rough_electron_barriers_at_the_semiconductors_upper_and_lower_faces_from_the_field_in_its_middle_eV": [2.16, 2.73], "k_mesh": [6, 4, 1], "largest_force_eV_per_angstrom": 0.25, "relaxation_settled": true, "thickest_mixed_layer_angstrom": 0.0, "contact_atoms": 16, "contact_atoms_over_3.6_angstrom_from_the_semiconductors": 12, "structure_from_the_learned_potential": {"lattice_angstrom": [[2.555, 3.613, 0.0], [-5.11, 3.613, 0.0], [1.244, -2.517, 33.563]], "species": ["Sn", "Sn", "Ir", "Sn", "Sn", "Ir", "N", "N", "B", "N", "B", "B", "N", "N", "B", "B", "B", "N", "N", "N", "B", "N", "B", "B", "N", "B", "N", "B", "B", "N", "B", "N", "N", "N", "B", "B", "N", "N", "N", "B", "B", "B", "N", "N", "N", "B", "B", "B", "N", "N", "N", "B", "B", "B", "N", "N", "N", "B", "B", "B", "N", "N", "N", "B", "B", "B", "N", "N", "N", "B", "B", "B", "B", "B", "N", "N", "B", "N", "B", "B", "N", "N", "B", "N", "B", "N", "B", "N", "B", "N", "B", "B", "N", "B", "N", "N", "Sn", "Ir", "Sn", "Sn", "Sn", "Ir", "Sn", "Sn", "Ir", "Sn"], "cartesian_positions_angstrom": [[1.332, 3.234, -14.17], [-1.293, 5.103, -14.079], [-1.234, 2.347, -14.041], [0.189, 1.31, -12.031], [-2.411, 3.231, -11.752], [-2.364, 5.856, -11.644], [-2.539, 2.597, -9.557], [-0.016, 2.627, -9.542], [-1.316, 5.489, -9.498], [-2.581, 6.262, -9.505], [1.264, 1.94, -9.361], [-1.265, 1.937, -9.298], [-1.281, 4.469, -8.335], [-3.829, 4.467, -8.327], [-2.55, 3.588, -8.303], [-0.009, 3.594, -8.298], [0.0, -0.001, -8.302], [1.272, 4.469, -8.298], [-2.553, 6.31, -7.028], [-2.56, 2.685, -7.019], [-1.285, 5.407, -7.011], [-0.006, 2.686, -7.01], [1.284, 1.8, -6.988], [-1.284, 1.793, -6.97], [-1.284, 4.505, -5.752], [-2.555, 3.599, -5.732], [-3.829, 4.501, -5.742], [0.007, -0.012, -5.74], [-0.008, 3.604, -5.73], [-1.277, 0.879, -5.735], [-1.28, 5.415, -4.461], [-2.552, 2.695, -4.468], [-0.003, 2.703, -4.468], [-2.556, 6.32, -4.475], [1.276, 1.804, -4.458], [-1.274, 1.796, -4.455], [-1.278, 4.517, -3.194], [-3.832, 4.517, -3.194], [-1.278, 0.903, -3.194], [-2.555, 3.613, -3.194], [-5.11, 3.613, -3.194], [0.0, 3.613, -3.194], [-2.555, 2.71, -1.916], [-2.555, 6.323, -1.916], [0.0, 2.71, -1.916], [-1.278, 5.42, -1.916], [1.278, 1.807, -1.916], [-1.278, 1.807, -1.916], [-1.278, 4.517, -0.639], [-3.832, 4.517, -0.639], [-1.278, 0.903, -0.639], [-2.555, 3.613, -0.639], [0.0, 0.0, -0.639], [0.0, 3.613, -0.639], [-2.555, 2.71, 0.639], [-2.555, 6.323, 0.639], [0.0, 2.71, 0.639], [-1.278, 5.42, 0.639], [-3.832, 5.42, 0.639], [-1.278, 1.807, 0.639], [-1.278, 4.517, 1.916], [-3.832, 4.517, 1.916], [-1.278, 0.903, 1.916], [-2.555, 3.613, 1.916], [-5.11, 3.613, 1.916], [0.0, 3.613, 1.916], [-2.555, 2.71, 3.194], [-2.555, 6.323, 3.194], [0.0, 2.71, 3.194], [-1.278, 5.42, 3.194], [1.278, 1.807, 3.194], [-1.278, 1.807, 3.194], [-0.011, 3.613, 4.451], [0.004, -0.003, 4.465], [-1.284, 4.516, 4.473], [-1.284, 0.895, 4.473], [-2.555, 3.61, 4.46], [-3.829, 4.515, 4.481], [-1.281, 1.806, 5.704], [1.282, 1.811, 5.724], [-2.552, 6.321, 5.753], [-0.007, 2.702, 5.744], [-1.28, 5.413, 5.74], [-2.555, 2.704, 5.751], [-0.017, 3.618, 7.013], [-1.276, 4.498, 7.034], [-2.547, 3.61, 7.042], [1.269, 4.477, 7.047], [-5.099, 3.598, 7.068], [-3.827, 4.494, 7.08], [-1.269, 1.951, 8.027], [1.297, 2.006, 8.083], [-2.569, 6.297, 8.299], [-1.296, 5.472, 8.295], [-0.016, 2.63, 8.33], [-2.514, 2.646, 8.318], [-1.335, 3.908, 9.998], [-1.29, 3.433, 12.481], [1.338, 4.312, 12.478], [-1.359, 6.241, 12.549], [-2.526, 4.336, 14.82], [-2.565, 7.072, 14.933], [-0.04, 2.573, 14.802], [1.299, 4.337, 17.191], [-1.276, 3.449, 17.148], [-1.297, 6.174, 17.142]]}, "structure_relaxed_in_r2scan": {"lattice_angstrom": [[2.555, 3.613, 0.0], [-5.11, 3.613, 0.0], [1.351, -2.439, 33.496]], "species": ["Sn", "Sn", "Ir", "Sn", "Sn", "Ir", "N", "N", "B", "N", "B", "B", "N", "N", "B", "B", "B", "N", "N", "N", "B", "N", "B", "B", "N", "B", "N", "B", "B", "N", "B", "N", "N", "N", "B", "B", "N", "N", "N", "B", "B", "B", "N", "N", "N", "B", "B", "B", "N", "N", "N", "B", "B", "B", "N", "N", "N", "B", "B", "B", "N", "N", "N", "B", "B", "B", "N", "N", "N", "B", "B", "B", "B", "B", "N", "N", "B", "N", "B", "B", "N", "N", "B", "N", "B", "N", "B", "N", "B", "N", "B", "B", "N", "B", "N", "N", "Sn", "Ir", "Sn", "Sn", "Sn", "Ir", "Sn", "Sn", "Ir", "Sn"], "cartesian_positions_angstrom": [[1.147, 3.104, -14.058], [-1.458, 4.972, -14.054], [-1.417, 2.234, -14.01], [-0.074, 1.239, -11.913], [-2.625, 3.125, -11.75], [-2.579, 5.724, -11.546], [-2.546, 2.619, -9.552], [-0.009, 2.689, -9.517], [-1.314, 5.497, -9.486], [-2.554, 6.296, -9.484], [1.28, 1.949, -9.478], [-1.249, 1.953, -9.364], [-1.288, 4.491, -8.323], [-3.823, 4.507, -8.329], [-2.558, 3.615, -8.328], [-0.005, 3.622, -8.322], [0.009, 0.041, -8.324], [1.28, 4.508, -8.299], [-2.552, 6.334, -7.022], [-2.559, 2.713, -7.021], [-1.284, 5.426, -7.028], [0.001, 2.716, -7.004], [1.283, 1.82, -7.025], [-1.277, 1.82, -7.002], [-1.279, 4.519, -5.752], [-2.558, 3.618, -5.748], [-3.832, 4.522, -5.75], [0.002, 0.004, -5.748], [0.0, 3.616, -5.742], [-1.277, 0.907, -5.742], [-1.279, 5.42, -4.472], [-2.557, 2.711, -4.47], [-0.0, 2.711, -4.464], [-2.554, 6.326, -4.47], [1.279, 1.81, -4.47], [-1.278, 1.809, -4.467], [-1.278, 4.517, -3.194], [-3.832, 4.517, -3.194], [-1.278, 0.903, -3.194], [-2.555, 3.613, -3.194], [-5.11, 3.613, -3.194], [0.0, 3.613, -3.194], [-2.555, 2.71, -1.916], [-2.555, 6.323, -1.916], [0.0, 2.71, -1.916], [-1.278, 5.42, -1.916], [1.278, 1.807, -1.916], [-1.278, 1.807, -1.916], [-1.278, 4.517, -0.639], [-3.832, 4.517, -0.639], [-1.278, 0.903, -0.639], [-2.555, 3.613, -0.639], [0.0, 0.0, -0.639], [0.0, 3.613, -0.639], [-2.555, 2.71, 0.639], [-2.555, 6.323, 0.639], [0.0, 2.71, 0.639], [-1.278, 5.42, 0.639], [-3.832, 5.42, 0.639], [-1.278, 1.807, 0.639], [-1.278, 4.517, 1.916], [-3.832, 4.517, 1.916], [-1.278, 0.903, 1.916], [-2.555, 3.613, 1.916], [-5.11, 3.613, 1.916], [0.0, 3.613, 1.916], [-2.555, 2.71, 3.194], [-2.555, 6.323, 3.194], [0.0, 2.71, 3.194], [-1.278, 5.42, 3.194], [1.278, 1.807, 3.194], [-1.278, 1.807, 3.194], [-0.004, 3.617, 4.464], [0.002, -0.0, 4.472], [-1.277, 4.52, 4.473], [-1.279, 0.904, 4.472], [-2.553, 3.615, 4.471], [-3.831, 4.518, 4.478], [-1.28, 1.814, 5.722], [1.285, 1.812, 5.738], [-2.553, 6.328, 5.743], [0.001, 2.708, 5.737], [-1.28, 5.421, 5.759], [-2.556, 2.712, 5.745], [-0.017, 3.628, 7.033], [-1.271, 4.511, 7.032], [-2.54, 3.62, 7.057], [1.271, 4.49, 7.036], [-5.104, 3.6, 7.085], [-3.83, 4.495, 7.067], [-1.274, 1.958, 8.04], [1.289, 2.003, 8.09], [-2.578, 6.291, 8.305], [-1.292, 5.475, 8.325], [-0.019, 2.648, 8.302], [-2.512, 2.666, 8.315], [-1.38, 3.949, 10.059], [-1.451, 3.419, 12.513], [1.198, 4.305, 12.446], [-1.496, 6.223, 12.526], [-2.657, 4.332, 14.826], [-2.698, 7.071, 14.862], [-0.163, 2.566, 14.8], [1.175, 4.333, 17.164], [-1.395, 3.442, 17.169], [-1.406, 6.152, 17.114]]}}], "notes_on_the_results": {"notes": ["the search could add or remove atoms at the chemical potentials given, as if from a reservoir, and the interface energy includes what that gained; had the two crystals been their only source, with pure elements left over, the same cells would give 3.79 J/m², or less if those elements reacted in turn"]}, "run_times": ["structure search with the learned potential PET-MAD (106 atoms): 390 s on 16 vCPUs (Intel Xeon).", "r²SCAN relaxation in our DFT code (106 atoms): 143 s on 16 vCPUs (AMD EPYC).", "r²SCAN single point in our DFT code (106 atoms): 163 s on 16 vCPUs (AMD EPYC)."]}